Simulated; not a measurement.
{"subject": "a clean grain boundary", "material": "Mo (bcc)", "boundary": "Σ65 (11 3 0)[001] symmetric tilt boundary", "method": "Plane-wave PAW DFT in our DFT code, at 0 K, without vibrations or spin–orbit coupling. The cell is a periodic bicrystal of 108 atoms, with two equivalent boundaries about 15 Å apart. r²SCAN relaxed its atoms (to 0.01 eV/Å, from a shaken start in place of the program's test for saddles) and its third vector, with the other two held at r²SCAN's bulk lattice. The boundary's energy is the bicrystal's excess over the perfect crystal, on the same k-points in the plane. The work of separation is the energy to part one boundary into two faces in the same repeat, so it has no plastic work and no larger reconstruction. The faces are as the cut leaves them, and may keep part of the boundary. r²SCAN relaxed the faces on a coarser mesh, and their energy is on the bicrystal's. The values in PBEsol and RPBE are single points on r²SCAN's structures, scaled evenly to each method's own bulk volume. The bicrystal's mesh has 56 k-points, a Gaussian smearing of 0.15 eV is extrapolated to none, and the smooth cutoff's middle is 450 eV in r²SCAN, 450 eV in PBEsol and 450 eV in RPBE. The search for lower electronic states was on for these energies.", "search": "Potentials only proposed the structures. 743 trials, many with annealing, varied the grains' slide and the boundary's number of atoms, in repeats of up to 2 coincidence cells. Most ran on the learned potential NEP89, and the learned potential PET-MAD ranked the best. The first two searches, which were independent, ended on the same energy. r²SCAN relaxed 5 candidates, and this is the lowest that ended soundly, or the simplest within 0.003 J/m² plus 0.7% of it. The cut is the weakest that the potential found among 79 flat and wavy ones, with the two weakest compared in r²SCAN.", "lab_check": "This sort missed its lab check, of clean boundaries in metals. The median of three of our higher-energy boundaries stood for a polycrystal. The energies were measured hot, and ours are at 0 K. Works of separation are unchecked.", "our_tests": "These are of samples from all our crystals. Of 62 boundaries searched again, about three times as long and from other seeds, 4 fell by 3 to 5% in energy and no other by over 1%. In 30, grains 1.7 times as thick changed the energy by 1.3% on average (at most 6.5%), and the excess volume by 0.03 Å (10% of its mean). Relaxing 13 again, with no symmetry and the program's own tolerances and test for saddles, left 12 within 0.5%, while one grain of the other transformed. On six, VASP's r²SCAN was within 3% of our DFT code's in the work of separation, and in the energy within 4%, or 0.003 J/m² for a twin of 0.02.", "geometry": {"relation": "The upper grain is the lower one turned by 180° about the boundary's normal.", "disorientation_deg": 30.5, "lower_grain's_directions": {"x": "[001]", "y": "[3 -11 0]"}, "r²SCAN_lattice_constants_A": [3.151, 3.151, 3.151], "in_series": ["symmetric tilt about [001], at 30.5° (the tilt angle, which is 0° on (100))"]}, "boundary_energy_J_m2": {"r²SCAN": 2.139, "PBEsol": 2.099, "RPBE": 1.92}, "work_of_separation_J_m2": {"r²SCAN": 4.64, "PBEsol": 4.9, "RPBE": 3.98}, "agreement": "The methods agree on the sign of the boundary's energy, and span 10% of r²SCAN's value. The methods agree on the sign of the work of separation, and span 20% of r²SCAN's value.", "r²SCAN_form": {"about": "A bond joins atoms within 3.8 Å. An atom is disturbed if its nearest shells, of twelve or more atoms, lie, as a root mean square, over a tenth of the shortest bond from their places in either grain. A hole's radius is the distance from its middle to the nearest nucleus. Counts are for one boundary.", "excess_volume_A3_per_A2": 0.25, "repeat_in_coincidence_cells": 1, "repeat's_area_A2": 56.6, "the_boundary's_plane_is": "no mirror or glide plane", "disturbed_atoms_per_nm2": 31.8, "net_bonds_missing_per_nm2": 10.6, "bonds_cut_in_separation_per_nm2": 53.0, "shortest_distances_A": {"bicrystal": {"Mo–Mo": 2.49}, "bulk": {"Mo–Mo": 2.73}}, "roomiest_hole's_radius_A": {"bicrystal": 2.25, "bulk": 1.76}}, "r²SCAN_sites": {"about": "The 12 most disturbed of the boundary's unlike sites, and then the bulk's.", "columns": ["element", "height_over_the_boundary_A", "in_each_repeat", "bonds", "shortest_bond_A", "mean_bond_A", "voronoi_volume_A3", "bader_charge_e"], "rows": [["Mo", 0.0, 1, 14, 2.63, 2.97, 17.0, 0.05], ["Mo", 0.0, 1, 14, 2.65, 3.01, 17.6, 0.03], ["Mo", 0.0, 1, 15, 2.84, 3.12, 19.4, 0.09], ["Mo", 0.0, 1, 13, 2.54, 2.85, 14.9, -0.05], ["Mo", 1.21, 2, 13, 2.49, 2.9, 15.6, -0.03], ["Mo", 1.24, 2, 13, 2.58, 2.96, 16.9, 0.01], ["Mo", 1.2, 2, 13, 2.51, 2.93, 16.4, 0.0], ["Mo", 2.25, 2, 13, 2.63, 2.94, 16.8, -0.05], ["Mo", 2.1, 2, 13, 2.63, 2.91, 16.2, -0.05], ["Mo", 2.08, 2, 13, 2.6, 2.88, 15.7, -0.05], ["Mo", 1.65, 2, 14, 2.54, 2.94, 16.1, 0.0], ["Mo", 3.51, 2, 14, 2.62, 2.94, 15.8, -0.01], ["Mo", "bulk", null, 14, 2.73, 2.91, 15.6, 0.0]]}, "r²SCAN_other_forms": [{"repeat_in_coincidence_cells": 1, "boundary_energy_J_m2": 2.137, "excess_volume_A3_per_A2": 0.25}, {"repeat_in_coincidence_cells": 2, "boundary_energy_J_m2": 2.244, "excess_volume_A3_per_A2": 0.27}], "r²SCAN_structure": {"about": "The relaxed bicrystal, in Cartesian Å. One boundary lies at z = 15.17, and the other at about 0.", "cell": [[3.151, 0.0, 0.0], [-1.575, 17.962, 0.0], [0.0, 0.0, 30.345]], "atoms": ["Mo 0.00 11.00 0.00", "Mo 1.58 15.79 0.00", "Mo 1.58 2.86 0.00", "Mo 0.00 7.91 0.00", "Mo -0.37 17.81 1.20", "Mo 1.29 12.91 1.21", "Mo -0.36 4.86 1.24", "Mo 1.46 9.74 1.65", "Mo -0.24 14.82 2.08", "Mo 2.87 1.82 2.10", "Mo 1.30 6.78 2.25", "Mo -0.22 11.72 2.95", "Mo 1.31 16.73 3.10", "Mo 1.31 3.74 3.15", "Mo -0.19 8.66 3.51", "Mo 1.34 13.70 4.06", "Mo 1.32 0.72 4.12", "Mo -0.25 5.66 4.27", "Mo 1.37 10.61 4.75", "Mo -0.24 15.63 5.06", "Mo 2.90 2.64 5.13", "Mo 1.35 7.58 5.42", "Mo -0.23 12.57 5.92", "Mo 1.33 17.56 6.08", "Mo 1.33 4.56 6.21", "Mo -0.22 9.52 6.64", "Mo 1.33 14.52 7.02", "Mo 1.32 1.52 7.11", "Mo -0.24 6.49 7.35", "Mo 1.34 11.47 7.83", "Mo -0.26 16.44 8.06", "Mo -0.25 3.45 8.15", "Mo 1.36 8.44 8.54", "Mo -0.24 13.40 8.96", "Mo 2.90 0.40 9.09", "Mo 1.35 5.39 9.25", "Mo -0.23 10.38 9.75", "Mo 1.32 15.33 10.04", "Mo 1.33 2.33 10.11", "Mo -0.21 7.36 10.42", "Mo 1.33 12.30 10.91", "Mo -0.26 17.24 11.05", "Mo -0.24 4.26 11.12", "Mo 1.38 9.30 11.67", "Mo -0.27 14.22 12.02", "Mo 2.88 1.23 12.08", "Mo 1.36 6.25 12.22", "Mo -0.27 11.18 12.92", "Mo 1.29 16.14 13.08", "Mo 1.34 3.14 13.09", "Mo -0.11 8.22 13.52", "Mo 1.22 13.10 13.93", "Mo -0.28 5.05 13.96", "Mo 1.20 0.15 13.97", "Mo 1.58 6.96 15.17", "Mo 0.00 2.17 15.17", "Mo 0.00 15.10 15.17", "Mo 1.58 10.06 15.17", "Mo 1.95 0.15 16.37", "Mo 0.28 5.05 16.38", "Mo 1.94 13.10 16.41", "Mo 0.11 8.22 16.82", "Mo 1.81 3.14 17.26", "Mo -1.29 16.14 17.27", "Mo 0.27 11.18 17.43", "Mo 1.79 6.25 18.12", "Mo 0.27 1.23 18.27", "Mo 0.27 14.22 18.32", "Mo 1.77 9.30 18.68", "Mo 0.24 4.26 19.23", "Mo 0.26 17.24 19.29", "Mo 1.82 12.30 19.44", "Mo 0.21 7.36 19.92", "Mo 1.82 2.33 20.23", "Mo -1.32 15.33 20.30", "Mo 0.23 10.38 20.59", "Mo 1.81 5.39 21.10", "Mo 0.25 0.40 21.25", "Mo 0.24 13.40 21.38", "Mo 1.79 8.44 21.81", "Mo 0.25 3.45 22.19", "Mo 0.26 16.44 22.28", "Mo 1.81 11.47 22.52", "Mo 0.24 6.49 23.00", "Mo 1.83 1.52 23.23", "Mo 1.83 14.52 23.33", "Mo 0.22 9.52 23.71", "Mo 1.82 4.56 24.14", "Mo -1.33 17.56 24.26", "Mo 0.23 12.57 24.42", "Mo 1.80 7.58 24.92", "Mo 0.25 2.64 25.21", "Mo 0.24 15.63 25.28", "Mo 1.78 10.61 25.59", "Mo 0.25 5.66 26.08", "Mo 1.83 0.72 26.23", "Mo 1.81 13.70 26.29", "Mo 0.19 8.66 26.84", "Mo 1.84 3.74 27.19", "Mo -1.31 16.73 27.25", "Mo 0.22 11.72 27.40", "Mo 1.85 6.78 28.09", "Mo 0.28 1.82 28.25", "Mo 0.24 14.82 28.26", "Mo 1.69 9.74 28.69", "Mo 0.36 4.86 29.11", "Mo 1.86 12.91 29.13", "Mo 0.37 17.81 29.15"]}, "run_times": ["search for the boundary's low forms, on the learned potential NEP89 (in LAMMPS) and the learned potential PET-MAD, 2 runs: 510 to 602 s each on 16 vCPUs (AMD EPYC).", "r²SCAN relaxation of the bulk, in our DFT code (1 atoms): 12 s on 16 vCPUs (AMD EPYC).", "r²SCAN relaxation of one form of the boundary, with single points of it and of the perfect crystal, in our DFT code, 3 runs (106 to 110 atoms): 695 to 983 s each on 16 vCPUs (AMD EPYC, Intel Xeon).", "r²SCAN relaxation of one form of the boundary, with single points of it and of the perfect crystal, in our DFT code, 2 runs (206 to 210 atoms): 898 to 1,108 s each on 32 vCPUs (AMD EPYC, Intel Xeon).", "r²SCAN single points of the bicrystal and the perfect crystal, in our DFT code, 3 runs (108 to 206 atoms): 1,603 to 2,469 s each on 32 vCPUs (AMD EPYC).", "search for the weakest cut, on the learned potential PET-MAD (108 atoms): 87 s on 16 vCPUs (AMD EPYC).", "r²SCAN relaxation and single point of the cleaved cell, in our DFT code, 2 runs (108 atoms): 1,727 to 1,865 s each on 32 vCPUs (AMD EPYC).", "PBEsol relaxation of the bulk, in our DFT code (1 atoms): 13 s on 16 vCPUs (AMD EPYC).", "PBEsol single points of the bicrystal and the perfect crystal, in our DFT code (108 atoms): 1,596 s on 16 vCPUs (Intel Xeon).", "PBEsol single point of the cleaved cell, in our DFT code (108 atoms): 1,856 s on 32 vCPUs (Intel Xeon).", "RPBE relaxation of the bulk, in our DFT code (1 atoms): 13 s on 16 vCPUs (AMD EPYC).", "RPBE single points of the bicrystal and the perfect crystal, in our DFT code (108 atoms): 1,332 s on 16 vCPUs (AMD EPYC).", "RPBE single point of the cleaved cell, in our DFT code (108 atoms): 1,547 s on 32 vCPUs (Intel Xeon).", "r²SCAN single points of the bicrystal and the perfect crystal, in our DFT code, in which at least one calculation stopped for want of memory: 2,233 s on 32 vCPUs (AMD EPYC)."]}